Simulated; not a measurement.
{"property": "formation energy and charge levels of a defect in a 2D semiconductor or insulator", "host": "monolayer ZrSe₂ (1T)", "formula": "ZrSe2", "defect": "In on a site of Zr", "symbol": "In_Zr", "series": ["Atoms on a site of Zr, in monolayer ZrSe₂, with what is put in changing", "Monolayers with In on the site of a cation, with the host changing"], "method": "Plane-wave PAW DFT in our DFT code, on a free-standing monolayer that repeats only in its plane, with no symmetry and no vibrations. r²SCAN+rVV10 made 70 rough relaxations in a cell of 36 sites at one k-point, from different sites, remade bonds, random moves and net spins, and from the lowest neutral shapes among 120 relaxations in a learned potential. The search had no starts from the learned potential PET-MAD. In 3,051 other cases its starts gave a neutral form over 0.1 eV (4% of a typical gap) below the other first starts' in 1.0%, and such a form of another defect in 2.4%. That test covered only neutral states. r²SCAN+rVV10 relaxed the lowest few at each charge in the main cell of 108 sites at Γ, and HSE06, which has no dispersion here, relaxed the lowest few of those, and each charge's shape at the next. r²SCAN+rVV10 also tried HSE06's lowest. rev-vdW-DF2 relaxed only r²SCAN+rVV10's lowest, or failing that HSE06's. Each of these three functionals has its own lattice, which is held. Forces were brought under 0.025 eV/Å. The charges from −2 to +2 were tried. The screened hybrid is a single point on HSE06's structure. It is r²SCAN with a share of exact exchange that follows the sheet's calculated screening, from 7% at short range to 100% at long range. Spin–orbit coupling is only in the values that name it, which are single points with any moment along the normal. Each listed charge's lowest state in the main cell was tested by our DFT code's search for lower electronic states. A charged cell is corrected to a lone defect by our own form of the dielectric-slab correction (after Komsa and others, Phys. Rev. X 4, 031044), with r²SCAN+rVV10's static polarisabilities and the far atoms' potentials.", "lab_check_and_known_error": "This kind missed its lab check for levels, sites and ionisation energies, and passed it for the type of doping. The levels were measured by tunnelling in Mo and W dichalcogenides on substrates, while these sheets are free, and are themselves uncertain by 0.1 to 0.35 eV. With spin–orbit shifts added, HSE06's one-electron levels missed 21 measured depths by 0.30 eV on average (14% of the gap, against a mark of 10%), mostly by being shallower, and ordered 87% of clearly different pairs rightly. Its charge transition levels missed 12 by 0.29 eV (15%), the screened hybrid's by 0.27 (14%), and both ordered only 55% rightly. HSE06 had the measured type of doping in 24 of 26 cases, and the site, shape or spin in 10 of 14, some of them measured on thicker crystals, and two hosts' ionisation energies missed by 3% on average. Before doubtful measurements were set aside those were 25 of 29, 10 of 15 and, for three hosts, 6%. No formation energy was checked against a measurement. In r²SCAN+rVV10, and mostly in Mo and W dichalcogenides, a cell about twice as large moved formation energies and levels by 0.02 eV on average (under 1% of the mean energy or gap), though a shallow carrier's can move by 0.2. In that functional VASP repeated 49 formation energies to 0.02 eV on average (0.7% of their mean size), and 99 levels to under 0.01 eV (0.3% of the gap). In 59 cases from across this kind, a search with three times the starts found an HSE06 state that was over 0.1 eV lower (4% of a typical gap) at 10 of 195 charges, by up to 0.85 eV, though at none in a Mo or W dichalcogenide.", "definitions": "A defect counts as named while its guests stay near their sites and no other atom leaves its own by most of a bond. Other defects of the same atoms, such as swaps, weren't searched in full. Charge transition levels are thermodynamic, between the lowest shapes and spins found at each charge, and include the weakly screened energy of charging a sheet in vacuum. Of the band gaps, only the screened hybrid's and G₀W₀'s have that energy too, so a level just beyond another method's edge (a negative depth) can be inside a free sheet's gap. The screened hybrid's depths can be a few tenths of an eV too large, as its gap is mostly wider than G₀W₀'s and lacks spin–orbit coupling. A substrate or a dielectric would narrow the gap, and make donors and acceptors shallower. A carrier spreads over the cell if its mean weight on the outer half of the atoms is over 60% of that on all. A charge that is only such a carrier isn't counted, and a method that doesn't hold a charge has no value for its levels. A defect that is positive at mid-gap acts as a donor, and one that is negative as an acceptor, while a neutral one may still be a deep trap. There two charges are given where a level lies within 0.1 eV, and a neutral defect's spread carrier counts as given up. The screening length is 2π times the in-plane polarisability. One-electron levels are Kohn–Sham eigenvalues above that method's valence band, aligned by the far atoms with no charge correction. They're among the ten bands on either side of the last filled one, less those that spread over the cell. Without spin or spin–orbit coupling each holds two electrons. HSE06's solid reservoirs have r²SCAN+rVV10's cells, which are scaled to its own minimum unless they hold layers, chains or molecules. In a limit that is rich in one of the host's elements, the monolayer sets the other's, and no further compound is considered. A method in which the monolayer is unstable against its elements has no such limits. Heights count from the bent sheet, and nearest atoms are in Å from the defect's middle, with z along the normal. Moments are Hirshfeld's. A small v is a vacancy.", "notes": ["In_Zr(+1) is counted, in r²SCAN+rVV10 and the runs that start from it, with another shape. There: One Se lies 0.19 Å inwards and 1.21 Å sideways from a site of Se, with 1 Se at 2.42 Å, 1 In at 2.65 Å and 1 Zr at 2.94 Å. From it, that site's other neighbours are 1 Zr at 3.95 Å. One In lies 1.06 Å along the normal and 0.20 Å sideways from a site of Zr, with 4 Se at 2.58 (×2), 2.60 and 2.65 Å and 1 Zr at 3.79 Å. From it, that site's other neighbours are 2 Se at 3.48 and 3.65 Å. Those two sites are 2.70 Å apart. The sheet bends by 0.3 Å across the cell.", "At the charge -2, r²SCAN+rVV10 didn't hold a further electron at the defect."], "host_values": {"lattice_constants_Å": {"HSE06": [3.792], "r²SCAN+rVV10": [3.793], "rev-vdW-DF2": [3.777]}, "bonds_in_HSE06_Å": {"Zr–Se": [2.69]}, "band_gap_eV": {"HSE06": 1.21, "screened hybrid": 1.82, "r²SCAN+rVV10": 0.84, "rev-vdW-DF2": 0.46, "r²SCAN+rVV10 with spin–orbit coupling": 0.69, "G₀W₀ from r²SCAN, on HSE06's structure": 1.74}, "valence_band_from_the_vacuum_eV": {"HSE06": -6.18, "screened hybrid": -6.5, "r²SCAN+rVV10": -5.99, "rev-vdW-DF2": -5.76, "r²SCAN+rVV10 with spin–orbit coupling": -5.83}, "static_screening_length_in_r²SCAN+rVV10_Å": 169.1, "carriers_trapped_by_the_perfect_sheet": {"about": "In the same cells and methods, the sheet with no defect was searched for a pair of holes or of electrons that traps itself, from joined atoms and broken bonds, and in HSE06 for a single carrier, from a few distortions. A positive depth means that they are lower trapped than in the band, and a negative one that the state is metastable. No barrier to trapping was calculated, and none of this was checked against a measurement.", "states": [{"carriers": "two holes", "structure_in_HSE06": "Of the host's atoms, these have drawn together: Se–Se from 3.79 to 2.39 Å. Of the host's atoms, these have drawn apart: Se–Zr from 2.69 to 3.69 Å (×2). The sheet bends by 0.3 Å across the cell.", "transition": "(+2/0)", "above_the_valence_band_eV": {"HSE06": -0.48, "screened hybrid": -0.25, "r²SCAN+rVV10": -0.73}}]}, "formation_energy_eV_per_formula_unit": {"HSE06": -4.71, "r²SCAN+rVV10": -4.49, "rev-vdW-DF2": -3.9}}, "formation_energy_when_neutral_eV": {"caution": "Some of these results are doubtful; see the notes after them.", "from solid In (I4/mmm) and hcp Zr": {"HSE06": 4.19, "r²SCAN+rVV10": 3.87, "rev-vdW-DF2": 3.55}, "on the two limits": "They are lower bounds, since a guest's own compounds with the host's elements may form first, which can raise them by several eV.", "Zr-rich, with In from solid In (I4/mmm)": {"HSE06": 4.19, "r²SCAN+rVV10": 3.87, "rev-vdW-DF2": 3.55}, "Se-rich, with In from solid In (I4/mmm)": {"HSE06": -0.51, "r²SCAN+rVV10": -0.62, "rev-vdW-DF2": -0.35}, "notes_on_the_results": {"caution": ["A carrier spreads over the cell, so this value depends on the cell's size. In r²SCAN+rVV10 it moves by +0.24 eV from Γ to the zone's boundary."]}}, "charge_with_the_Fermi_level_at_mid_gap": {"HSE06": "-1", "screened hybrid": "-1", "r²SCAN+rVV10": "-1", "rev-vdW-DF2": "-1"}, "charges_stable_within_the_gap": {"HSE06": [0, -1], "screened hybrid": [0, -1]}, "charge_transition_levels": [{"transition": "(+2/+1)", "caution": "Some of these results are doubtful; see the notes after them.", "from_the_vacuum_eV": {"HSE06": -6.44, "screened hybrid": -6.47, "r²SCAN+rVV10": -6.46, "rev-vdW-DF2": -6.44, "r²SCAN+rVV10 with spin–orbit coupling": -6.46}, "above_the_valence_band_eV": {"HSE06": -0.26, "screened hybrid": 0.03, "r²SCAN+rVV10": -0.47, "rev-vdW-DF2": -0.68, "r²SCAN+rVV10 with spin–orbit coupling": -0.62}, "below_the_conduction_band_eV": {"HSE06": 1.47, "screened hybrid": 1.8, "r²SCAN+rVV10": 1.31, "rev-vdW-DF2": 1.14, "r²SCAN+rVV10 with spin–orbit coupling": 1.31}, "notes_on_the_results": {"caution": ["At the charge +1, r²SCAN+rVV10 has another shape or spin than HSE06, and rev-vdW-DF2 starts from that. At the charge +1 the carrier is lower when spread over the cell in HSE06 and r²SCAN+rVV10, where a higher state that holds it is counted."]}}, {"transition": "(+1/0)", "caution": "Some of these results are doubtful; see the notes after them.", "from_the_vacuum_eV": {"HSE06": -6.39, "screened hybrid": -6.64, "r²SCAN+rVV10": -6.77, "rev-vdW-DF2": -6.64, "r²SCAN+rVV10 with spin–orbit coupling": -6.9}, "above_the_valence_band_eV": {"HSE06": -0.21, "screened hybrid": -0.14, "r²SCAN+rVV10": -0.78, "rev-vdW-DF2": -0.88, "r²SCAN+rVV10 with spin–orbit coupling": -1.07}, "below_the_conduction_band_eV": {"HSE06": 1.42, "screened hybrid": 1.96, "r²SCAN+rVV10": 1.62, "rev-vdW-DF2": 1.33, "r²SCAN+rVV10 with spin–orbit coupling": 1.76}, "notes_on_the_results": {"caution": ["A carrier spreads over the cell at one of the two charges, so this value depends on the cell's size. In r²SCAN+rVV10 it moves by +0.06 eV from Γ to the zone's boundary. In the screened hybrid the perfect sheet's own level for trapped holes is deeper than this one or within 0.2 eV of it, so in this step the defect holds them little better, if at all. At the charge +1, r²SCAN+rVV10 has another shape or spin than HSE06, and rev-vdW-DF2 starts from that. At the charge +1 the carrier is lower when spread over the cell in HSE06 and r²SCAN+rVV10, where a higher state that holds it is counted."]}}, {"transition": "(0/-1)", "caution": "Some of these results are doubtful; see the notes after them.", "from_the_vacuum_eV": {"HSE06": -6.0, "screened hybrid": -6.0, "r²SCAN+rVV10": -5.84, "rev-vdW-DF2": -5.61, "r²SCAN+rVV10 with spin–orbit coupling": -5.69}, "above_the_valence_band_eV": {"HSE06": 0.18, "screened hybrid": 0.49, "r²SCAN+rVV10": 0.15, "rev-vdW-DF2": 0.15, "r²SCAN+rVV10 with spin–orbit coupling": 0.15}, "below_the_conduction_band_eV": {"HSE06": 1.03, "screened hybrid": 1.33, "r²SCAN+rVV10": 0.69, "rev-vdW-DF2": 0.31, "r²SCAN+rVV10 with spin–orbit coupling": 0.54}, "notes_on_the_results": {"caution": ["A carrier spreads over the cell, so this is a shallow, band-like level whose depth is mostly set by the cell's size, above all in the screened hybrid. In r²SCAN+rVV10 it moves by -0.19 eV from Γ to the zone's boundary."]}}], "agreement_of_the_methods": "HSE06, r²SCAN+rVV10 and rev-vdW-DF2 agree on the sign of the formation energy from the elements, and span 0.64 eV, or 15% of the largest. HSE06, screened hybrid, r²SCAN+rVV10 and rev-vdW-DF2 agree on its charge at mid-gap. From the vacuum, the 4 functionals' (+2/+1) levels span 0.03 eV, or 2% of HSE06's gap. From the vacuum, the 4 functionals' (+1/0) levels span 0.38 eV, or 31% of HSE06's gap. From the vacuum, the 4 functionals' (0/-1) levels span 0.39 eV, or 32% of HSE06's gap.", "states": [{"charge": 2, "method": "HSE06", "net_spin_μB": 1, "structure": "One Se lies 1.65 Å along the normal and 0.38 Å sideways from a site of Zr, with 2 Se at 2.36 and 2.75 Å and 1 In at 2.64 Å. From it, that site's other neighbours are 3 Se at 4.08, 4.21 and 4.27 Å. One In lies 0.98 Å along the normal and 0.08 Å sideways from a site of Zr, with 4 Se at 2.56 (×3) and 2.64 Å. A site of Se is empty, and around it Zr–Zr is 4.45 Å, against 3.79 Å in the perfect sheet. Those two sites are 2.69 Å apart. The sheet bends by 0.3 Å across the cell.", "largest_moments_μB": ["Se 0.33", "Se 0.24", "Zr 0.07", "Zr 0.06"], "Bader_charges_e": ["Se -0.20", "In +1.15"], "one_electron_levels_in_the_gap_eV": {"HSE06": ["0.11: up, filled, 79% on Se, 20% on Zr", "0.94: down, empty, 60% on Se, 38% on Zr"], "r²SCAN+rVV10 with spin–orbit coupling": ["0.40: empty"]}, "charge_correction_eV": 1.66, "nearest_atoms": ["Se -0.58 -0.14 -1.42", "In -0.63 -0.45 1.21", "Se -2.73 0.81 -1.53", "Se 1.40 -1.80 1.99", "Se -2.77 -1.72 1.81", "Se -0.76 1.97 2.07", "Se -0.64 -2.89 -1.49", "Zr 3.39 -0.71 0.54", "Zr 1.16 3.13 0.57", "Se 4.85 0.54 -1.28", "Se 3.06 -2.55 -1.30", "Se 2.96 3.79 -1.26", "Se -0.63 3.81 -1.23", "Zr -2.58 -3.83 0.09", "Zr 1.20 -3.86 0.18", "Zr -4.58 -0.54 0.19", "Se 2.99 1.62 1.76", "Zr -2.64 2.93 0.34"]}, {"charge": 1, "method": "HSE06", "net_spin_μB": 0, "structure": "One In lies 0.99 Å along the normal and 0.72 Å sideways from a site of Zr, with 4 Se at 2.52, 2.54 and 2.67 (×2) Å and 2 Zr at 3.38 and 3.40 Å. From it, that site's other neighbours are 2 Se at 3.16 and 3.96 Å. Of the host's atoms, these have drawn together: Se–Se from 3.82 to 2.43 Å. The sheet bends by 0.4 Å across the cell.", "Bader_charges_e": ["In +1.13"], "one_electron_levels_in_the_gap_eV": {"HSE06": [], "r²SCAN+rVV10 with spin–orbit coupling": []}, "charge_correction_eV": 0.43, "nearest_atoms": ["In 0.02 0.36 -1.08", "Se -0.20 -2.28 -0.87", "Se -1.57 -1.46 0.96", "Se -0.05 1.77 1.19", "Se 2.38 0.86 -1.83", "Se -2.21 0.95 -2.14", "Se 2.05 -1.39 1.84", "Zr -1.93 3.00 -0.29", "Zr 1.95 2.99 -0.12", "Se 0.05 4.04 -1.77", "Zr 3.77 -0.40 0.24", "Zr 1.99 -3.60 0.55", "Zr -3.91 -0.36 -0.41"], "next_states_found": [{"higher_by_eV": {"HSE06": 0.01}, "net_spin_μB": 0, "structure": "One Se lies 0.17 Å inwards and 1.27 Å sideways from a site of Se, with 1 Se at 2.39 Å, 1 In at 2.64 Å and 1 Zr at 2.96 Å. From it, that site's other neighbours are 1 Zr at 4.03 Å. One In lies 1.05 Å along the normal and 0.20 Å sideways from a site of Zr, with 4 Se at 2.58 (×2), 2.60 and 2.64 Å and 1 Zr at 3.79 Å. From it, that site's other neighbours are 2 Se at 3.50 and 3.66 Å. Those two sites are 2.69 Å apart. The sheet bends by 0.2 Å across the cell."}]}, {"charge": 0, "method": "HSE06", "net_spin_μB": 1, "structure": "One In lies on a site of Zr, with 6 Se at 2.77 (×5) and 2.78 Å and 6 Zr at 3.76 Å.", "Bader_charges_e": ["In +1.25"], "holes_spread_over_the_cell": 1, "one_electron_levels_in_the_gap_eV": {"HSE06": [], "r²SCAN+rVV10 with spin–orbit coupling": []}, "nearest_atoms": ["In 0.00 0.00 -0.01", "Se 0.00 -2.26 -1.60", "Se 0.00 2.26 1.59", "Se 1.96 1.13 -1.60", "Se -1.96 -1.12 1.59", "Se 1.96 -1.13 1.60", "Se -1.96 1.14 -1.60", "Zr 1.87 3.26 0.00", "Zr -1.88 -3.25 0.00", "Zr 1.88 -3.25 0.01", "Zr -1.88 3.26 0.00", "Zr 3.76 0.00 0.01", "Zr -3.76 0.01 -0.01"]}, {"charge": -1, "method": "HSE06", "net_spin_μB": 0, "structure": "One In lies on a site of Zr, with 6 Se at 2.77 Å and 6 Zr at 3.76 Å.", "Bader_charges_e": ["In +1.25"], "one_electron_levels_in_the_gap_eV": {"HSE06": [], "r²SCAN+rVV10 with spin–orbit coupling": []}, "charge_correction_eV": 0.42, "nearest_atoms": ["In 0.00 0.00 -0.01", "Se 0.00 -2.26 -1.60", "Se 1.96 1.13 -1.60", "Se 0.00 2.26 1.60", "Se 1.96 -1.13 1.60", "Se -1.96 -1.13 1.60", "Se -1.96 1.14 -1.60", "Zr 1.88 -3.25 0.00", "Zr -1.88 3.26 0.00", "Zr 3.76 0.00 0.00", "Zr 1.88 3.26 0.00", "Zr -1.88 -3.25 0.00", "Zr -3.76 0.00 0.00"]}], "run_times": ["r²SCAN+rVV10 single point in our DFT code (36 atoms): 15 s on 4 vCPUs (AMD EPYC).", "r²SCAN+rVV10 rough relaxations of the search, up to eight in turn, in our DFT code, 17 runs (36 atoms): 32 to 1,510 s each on 4 vCPUs (AMD EPYC, AMD EPYC 9755).", "relaxations with a learned potential, and not DFT (36 atoms): 8 s on one shared H100.", "r²SCAN+rVV10 single point in our DFT code, 6 runs (108 atoms): 42 to 243 s each on 16 vCPUs (AMD EPYC, AMD EPYC 9755, Intel Xeon 6975P-C).", "r²SCAN+rVV10 relaxation in our DFT code, 9 runs (108 atoms): 175 to 854 s each on 16 vCPUs (AMD EPYC 9755).", "HSE06 single point in our DFT code (108 atoms): 16 s on one H200.", "HSE06 relaxation in our DFT code, 11 runs (108 atoms): 15 to 56 s each on one H100.", "HSE06 search for a lower electronic state in our DFT code, 5 runs (108 atoms): 38 to 88 s each on one H100.", "r²SCAN+rVV10 search for a lower electronic state in our DFT code, 5 runs (108 atoms): 493 to 843 s each on 16 vCPUs (AMD EPYC 9755).", "screened hybrid single point in our DFT code (108 atoms): 32 s on one H200.", "screened hybrid single point with a search for a lower electronic state in our DFT code, 4 runs (108 atoms): 52 to 316 s each on one H100.", "rev-vdW-DF2 single point in our DFT code (108 atoms): 57 s on 16 vCPUs (AMD EPYC).", "rev-vdW-DF2 relaxation with a search for a lower electronic state in our DFT code, 4 runs (108 atoms): 164 to 593 s each on 16 vCPUs (AMD EPYC 9755).", "r²SCAN+rVV10 spin–orbit single point in our DFT code (108 atoms): 15 s on one H200.", "r²SCAN+rVV10 spin–orbit single point with a search for a lower electronic state in our DFT code, 4 runs (108 atoms): 23 to 73 s each on one H100."]}